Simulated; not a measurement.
{"formula": "HfZrS6", "space_group": "Pm", "property": "infrared spectrum", "method": {"name": "r²SCAN+rVV10, from the harmonic vibrations at Γ and the Born charges, with the response to a field in r²SCAN", "program": "dft", "known_error": "In our tests of r²SCAN on 200 measured infrared and Raman lines of 41 crystals, half of the frequencies were within 1.6% and nine in ten within 7%, soft ones worst, but no intensity was compared with a measurement."}, "notes": ["By symmetry, the optical modes are 14A′ + 7A″, seen in both Raman and infrared spectra.", "Only a few kinds of bond are examined in naming a mode's motion, so it may also stretch others.", "The lines are at their harmonic, transverse frequencies. Stability away from Γ wasn't calculated. Intensities are areas, averaged over directions and for a mole of the formula as it's written. A relative one has the largest as 100. Brackets give the direction of the field that is absorbed. Only the main shares of the kinetic energy are given.", "The values leave out spin–orbit coupling.", "The remaining notes are on the crystal's structure and ground state.", "The gap in r²SCAN+rVV10 is typically 20 to 30% too narrow, by our tests."], "values": {"infrared_active_lines": 21, "strongest_line_cm-1": 245, "its_intensity_km_per_mol": 677, "total_intensity_km_per_mol": 1848, "highest_polar_longitudinal_frequency_cm-1": 537, "lines": [{"frequency_cm-1": 78, "symmetry": "A′ (⊥ b)", "relative_intensity": 0, "raman_active": true, "kinetic_energy": "S 58%, Hf 25%, Zr 17%"}, {"frequency_cm-1": 89, "symmetry": "A″ (∥ b)", "relative_intensity": 0, "raman_active": true, "kinetic_energy": "S 36%, Hf 32%, Zr 31%"}, {"frequency_cm-1": 101, "symmetry": "A′ (⊥ b)", "relative_intensity": 0, "raman_active": true, "kinetic_energy": "S 89%"}, {"frequency_cm-1": 112, "symmetry": "A′ (⊥ b)", "relative_intensity": 0, "raman_active": true, "kinetic_energy": "S 67%, Zr 17%, Hf 16%"}, {"frequency_cm-1": 118, "symmetry": "A″ (∥ b)", "relative_intensity": 0, "raman_active": true, "kinetic_energy": "S 100%", "motion": "turns S₂ groups"}, {"frequency_cm-1": 138, "symmetry": "A′ (⊥ b)", "relative_intensity": 0, "raman_active": true, "kinetic_energy": "S 38%, Hf 32%, Zr 30%"}, {"frequency_cm-1": 143, "symmetry": "A″ (∥ b)", "relative_intensity": 0, "raman_active": true, "kinetic_energy": "S 100%", "motion": "turns S₂ groups"}, {"frequency_cm-1": 209, "symmetry": "A″ (∥ b)", "relative_intensity": 61, "raman_active": true, "kinetic_energy": "S 73%, Hf 27%", "motion": "shifts S₂ groups"}, {"frequency_cm-1": 224, "symmetry": "A″ (∥ b)", "relative_intensity": 6, "raman_active": true, "kinetic_energy": "S 98%", "motion": "stretches Zr–S"}, {"frequency_cm-1": 235, "symmetry": "A′ (⊥ b)", "relative_intensity": 21, "raman_active": true, "kinetic_energy": "S 100%", "motion": "stretches Hf–S and Zr–S"}, {"frequency_cm-1": 237, "symmetry": "A″ (∥ b)", "relative_intensity": 6, "raman_active": true, "kinetic_energy": "S 95%", "motion": "stretches Zr–S and Hf–S"}, {"frequency_cm-1": 245, "symmetry": "A″ (∥ b)", "relative_intensity": 100, "raman_active": true, "kinetic_energy": "S 57%, Zr 43%", "motion": "stretches Zr–S"}, {"frequency_cm-1": 256, "symmetry": "A′ (⊥ b)", "relative_intensity": 9, "raman_active": true, "kinetic_energy": "S 82%, Hf 18%", "motion": "stretches Hf–S"}, {"frequency_cm-1": 261, "symmetry": "A′ (⊥ b)", "relative_intensity": 6, "raman_active": true, "kinetic_energy": "S 79%, Hf 20%", "motion": "shifts S₂ groups"}, {"frequency_cm-1": 283, "symmetry": "A′ (⊥ b)", "relative_intensity": 3, "raman_active": true, "kinetic_energy": "S 74%, Zr 25%", "motion": "shifts S₂ groups"}, {"frequency_cm-1": 290, "symmetry": "A′ (⊥ b)", "relative_intensity": 29, "raman_active": true, "kinetic_energy": "S 69%, Zr 29%", "motion": "stretches Zr–S and Hf–S"}, {"frequency_cm-1": 318, "symmetry": "A′ (⊥ b)", "relative_intensity": 0, "raman_active": true, "kinetic_energy": "S 93%", "motion": "stretches Hf–S"}, {"frequency_cm-1": 330, "symmetry": "A′ (⊥ b)", "relative_intensity": 3, "raman_active": true, "kinetic_energy": "S 92%", "motion": "stretches Zr–S"}, {"frequency_cm-1": 348, "symmetry": "A′ (⊥ b)", "relative_intensity": 17, "raman_active": true, "kinetic_energy": "S 78%, Zr 20%", "motion": "stretches Zr–S"}, {"frequency_cm-1": 529, "symmetry": "A′ (⊥ b)", "relative_intensity": 6, "raman_active": true, "kinetic_energy": "S 100%", "motion": "stretches S–S"}, {"frequency_cm-1": 536, "symmetry": "A′ (⊥ b)", "relative_intensity": 2, "raman_active": true, "kinetic_energy": "S 99%", "motion": "stretches S–S"}]}, "structure": {"cell": {"a": 5.125, "b": 3.616, "c": 9.001, "beta": 97.41}, "sites": [["Hf", "1a", 0, 0, 0], ["Zr", "1b", 0.4303, 0.5, 0.6905], ["S", "1a", 0.1865, 0, 0.516], ["S", "1a", 0.478, 0, 0.9007], ["S", "1a", 0.5898, 0, 0.5132], ["S", "1b", 0.2441, 0.5, 0.1722], ["S", "1b", 0.839, 0.5, 0.175], ["S", "1b", 0.9532, 0.5, 0.7931]], "relaxed_in": "r²SCAN+rVV10", "starting_structure": "a calculated one from the Materials Project"}, "ground_state": {"method": "r²SCAN+rVV10", "program": "dft", "energy_above_hull_meV_per_atom": 0, "magnetic_order": "none"}, "notes_on_the_results": {"notes": ["The Born charges, as means over directions and each element's atoms, are 3.63 for Hf, 3.49 for Zr and −1.19 for S. A line's dipole needn't follow from the mean Born charges, since their principal values run from 2.25 to 5.66 for Hf, from 2.11 to 5.62 for Zr and from −2.42 to 0.00 for S."]}, "run_times": {"this_property": ["r²SCAN+rVV10 finite-difference Γ-point phonons with their ground state (8 atoms, 150 k-points): 2.1 min on 16 vCPUs (Intel Xeon).", "r²SCAN DFPT permittivity and Born charges with their ground state (8 atoms, 150 k-points, further k-points of its own for the field's response): 42 s on 16 vCPUs (AMD EPYC).", "Together these used 44 vCPU-minutes."]}}